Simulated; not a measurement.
{"fragment": "cyclo[CCCH2CH2CHCCH2CH]", "formula": "C8H8", "face": "Ir(211)", "about": "Part of a network of reactions for the thermal atomic layer deposition of Ir on itself. The slab was cut from the crystal at rev-vdW-DF2's lattice (a = 3.859 Å), and is 8.5 Å thick, with its lowest 50% of atoms held. It has (111) terraces three atoms wide, between (100) steps. In rev-vdW-DF2's tests of this slab with Cl, CO and an adatom, a finer k-mesh than the energies' moved an energy of adsorption by up to 0.008 eV (0.4%), a wider cell (where the site was the same) by 0.009 eV (0.5%), and more held layers by 0.02 eV (1.2%), where the percentages are of those energies' mean size.", "method": "Plane-wave PAW DFT. rev-vdW-DF2 made the structures and vibrations, from starts that learned potentials proposed, and r²SCAN+rVV10, optB88-vdW and RPBE are single points on those structures. optB88-vdW is close kin to rev-vdW-DF2, so their agreement shows little, and RPBE has no dispersion, so it binds large fragments too weakly. A star marks what is adsorbed. Each fragment is alone in its cell on a clean face, where a film that grows is crowded and rough. Energies are electronic, with no zero-point energy unless they say so. The slab is Ir72, with its lowest 36 atoms held, in a cell of 1.09 nm² by 25 Å, with a dipole correction. Its k-mesh is 2×2 shifted for structures and 3×3 shifted for energies, which are extrapolated from a Gaussian smearing of 0.2 eV. Each energy had a search for lower electronic states. rev-vdW-DF2's also tested for a magnet, and the other methods have spin only where it found one. Free molecules and solids were relaxed in rev-vdW-DF2 too, in cells and meshes of their own, and each method has one cutoff for them and the slab. Atoms count as bonded within 1.22 times the sum of their covalent radii plus 0.1 Å, and hollows of different stacking aren't told apart. Wavenumbers are with the slab held still, so by the reduced mass the stretch of a bond to one of its atoms is too low, by up to about half where that atom is much the lighter.", "search": "The learned potential PET-MAD relaxed 112 starts, which were made by docking it at random sites. It then tried 96 changes to the lowest. Another learned potential relaxed 144 more starts. DFT relaxed 2 of the proposed structures.", "known_errors": ["Against 9 binding energies of H, O and small molecules on Ru, Rh and Ir, derived from measurements, the mean absolute error was 0.33 eV (29% of the mean size) in rev-vdW-DF2, 0.49 (43%) in r²SCAN+rVV10, 0.33 (29%) in optB88-vdW and 0.29 (25%) in RPBE. In rev-vdW-DF2, all of them were too strong. RPBE's error is mostly that of NH₃ and two alkanes, which it binds too weakly or not at all. In rev-vdW-DF2, 7 differences between them of over 0.2 eV (0.61 on average) were 25% off, and 100% had the right sign. So rev-vdW-DF2 missed our pass mark (0.2 eV and 25%, with differences under 50% off and 85% right in sign). Trends between faces are barely tested. No measured case had a halogen, a precursor or a large ligand, or was on Mo or a compound.", "A random 75 early fragments were searched again, about three times as hard and from another seed. In rev-vdW-DF2 that found a state over 0.1 eV lower (3% of a mean formation energy) in 6 of them, by at most 0.8 eV. The larger ones among them had had about 50 to 65 starts on PET-MAD, where later ones have 112."], "first_starts_that_became_something_else_on_PET-MAD": {"[C]1[CH][CH2][C]2[CH][CH2][CH2][C]12*": 8, "cyclo[CCCH2CH2CCCH2CH]* + H*": 2, "[C]1[C][CH]2[CH2][C]2[CH][CH2][CH2]1*": 2, "[C]1[CH2][CH2][CH][C]2[CH2][CH][C]12*": 1, "others": 1}, "formation_energy_eV": {"reaction": "8 CH4(g) → cyclo[CCCH2CH2CHCCH2CH]* + 12 H2(g)", "rev-vdW-DF2": 6.05, "r²SCAN+rVV10": 6.77, "optB88-vdW": 6.22, "RPBE": 8.81, "range": "2.76 eV, 40% of their mean size (0.72 eV without RPBE)", "signs": "agree"}, "in_rev-vdW-DF2": {"bonded": "C to 2 Ir (×3); C to 1 Ir (×2)", "bonds_to_the_slab_Å": {"C1–Ir(s)": [2.0, 2.29], "C2–Ir(s)": [2.05, 2.16], "C9–Ir(s)": [2.18], "C11–Ir(s)": [2.01, 2.2], "C15–Ir(s)": [2.2]}, "own_bonds_Å": {"C1–C2": 1.43, "C2–C3": 1.52, "C3–C6": 1.54, "C6–C9": 1.52, "C9–C11": 1.44, "C11–C12": 1.53, "C1–C15": 1.48, "C12–C15": 1.53}, "bader_charge_e": -0.47, "bader_charges_e": {"C1": -0.22, "C2": -0.22, "C3": 0.05, "C6": 0.05, "C9": -0.07, "C11": -0.24, "C12": 0.05, "C15": -0.07}, "work_function_eV": {"clean": 5.53, "with_it": 4.55}, "d_band_centre_of_the_bonded_atoms_when_clean_eV": -2.05, "largest_move_of_a_slab_atom_Å": 0.24, "wavenumbers_cm-1": "114 170 196 205 268 311 340 377 405 430 449 514 568 623 688 715 794 815 838 858 880 896 947 966 997 1030 1064 1113 1159 1168 1194 1239 1258 1265 1297 1303 1368 1412 1418 1445 2905 2911 2945 2965 2976 2989 2992 3018", "poses_and_their_eV_above_it_on_the_structures_mesh": [["C to 2 Ir (×3); C to 1 Ir (×2)", 0.0], ["C to 2 Ir (×3); C to 1 Ir (×2)", 0.35]], "structure_Å": "C1 0.00 0.00 1.10; C2 0.16 1.35 1.55; C3 0.57 1.74 2.96; H4 0.31 0.92 3.65; H5 -0.02 2.61 3.29; C6 2.07 2.08 3.01; H7 2.20 3.16 2.82; H8 2.48 1.90 4.03; C9 2.90 1.35 1.97; H10 3.84 1.86 1.71; C11 2.83 -0.05 1.68; C12 1.90 -1.05 2.38; H13 2.42 -2.00 2.51; H14 1.60 -0.69 3.39; C15 0.67 -1.26 1.48; H16 0.01 -2.09 1.76; Ir(s) -0.86 0.07 -0.71; Ir(s) 1.76 1.09 0.13; Ir(s) -0.51 2.65 0.11; Ir(s) 3.80 -0.79 0.08; Ir(s) 1.28 -1.62 -0.60"}, "run_times": ["a search for a fragment's poses with the learned potential PET-MAD (88 atoms): 737 s on 16 vCPUs (Intel Xeon).", "relaxations with a learned potential, and not DFT (88 atoms): 16 s on one shared H100.", "rev-vdW-DF2 relaxation of a slab, 3 runs (72 to 88 atoms): 37 to 96 s each on 16 vCPUs (AMD EPYC).", "rev-vdW-DF2 single point on a slab, with a search for lower electronic states, 3 runs (72 to 88 atoms): 23 to 324 s each on 16 vCPUs (AMD EPYC).", "r²SCAN+rVV10 single point on a slab, with a search for lower electronic states, 2 runs (72 to 88 atoms): 120 to 528 s each on 16 vCPUs (AMD EPYC, Intel Xeon).", "optB88-vdW single point on a slab, with a search for lower electronic states, 2 runs (72 to 88 atoms): 48 to 75 s each on 16 vCPUs (AMD EPYC).", "RPBE single point on a slab, with a search for lower electronic states, 2 runs (72 to 88 atoms): 37 to 107 s each on 16 vCPUs (AMD EPYC, Intel Xeon).", "rev-vdW-DF2 force constants of an adsorbate by finite differences in the DFT code, 3 runs (88 atoms): 599 to 863 s each on 16 vCPUs (AMD EPYC, Intel Xeon)."]}